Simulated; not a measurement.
{"formula": "K2CuTaSe4", "space_group": "Fddd", "property": "Seebeck coefficient against doping and temperature", "of": {"carriers": "electrons"}, "method": {"name": "Boltzmann equation at a constant relaxation time, on HSE06's bands with spin–orbit coupling, as our own script fitted them to its levels and r²SCAN's", "program": "The DFT code and BoltzTraP2 26.3.1", "known_error": "In our only tests with gaps over 1 eV in r²SCAN, on three oxides and TiCoSb, whose gaps reach 2.2 eV, it fell short of all 14 measured coefficients, typically by a third. Our checks add no k-points between the lines that a note describes, so a value can occasionally be off by several times what they show, above all where many bands cross near an edge, as in a supercell."}, "notes": ["Each mass is that of one parabolic band with as many electrons and the same conductivity or Seebeck coefficient.", "While one sign of carrier conducts, the coefficient depends on how the relaxation time changes with energy, and not on its length. The second set of values has scattering in proportion to the density of states, which in doped crystals missed measurements by more, nearly always falling short, and sometimes had the wrong sign.", "The highest power factor is sought among the dopings of 10¹⁷ to 10²¹ per cm³ that give the coefficient the carriers' own sign, and leave the Fermi level within 0.5 eV of the gap.", "Doping only moves the Fermi level in the static crystal's bands, which is crude at 10²¹ per cm³. Phonon drag and polarons are left out, and whether the crystal can be so doped or so heated isn't calculated.", "The remaining notes are on the crystal's structure and ground state.", "r²SCAN+rVV10 puts Cu's and Ag's filled d levels too high, so such a compound's gap is typically 0.6 to 1.1 eV too narrow, and can close."], "caution": "Some of these results are doubtful; see the notes after them.", "structure": {"origin_choice": 2, "cell": {"a": 5.704, "b": 13.408, "c": 23.821}, "sites": [["K", "16g", 0.125, 0.125, 0.445], ["Cu", "8a", 0.125, 0.125, 0.125], ["Ta", "8b", 0.125, 0.125, 0.625], ["Se", "32h", 0.1192, 0.271, 0.9328]], "relaxed_in": "r²SCAN+rVV10", "starting_structure": "a measured one from the Crystallography Open Database"}, "values": {"net_doping_per_cm3": [1e+18, 1e+19, 1e+20, 1e+21], "seebeck_coefficient_microvolt_per_K": {"300 K": [-665, -467, -270, -88], "600 K": [-727, -529, -330, -134], "900 K": [-759, -561, -362, -164]}, "seebeck_coefficient_with_scattering_by_density_of_states_microvolt_per_K": {"300 K": [-635, -437, -240, -50], "600 K": [-694, -495, -297, -101], "900 K": [-730, -532, -333, -136]}, "seebeck_coefficient_by_axis_microvolt_per_K": {"a": {"300 K": [-661, -463, -265, -76], "600 K": [-716, -518, -319, -121], "900 K": [-750, -552, -353, -156]}, "b": {"300 K": [-666, -468, -271, -88], "600 K": [-725, -526, -328, -130], "900 K": [-753, -554, -356, -156]}, "c": {"300 K": [-749, -552, -371, -212], "600 K": [-827, -629, -429, -212], "900 K": [-822, -624, -424, -214]}}, "conductivity_over_relaxation_time_1e18_per_ohm_m_s": {"300 K": [0.012, 0.12, 1.2, 11], "600 K": [0.0097, 0.097, 0.96, 8.4], "900 K": [0.0076, 0.076, 0.75, 6.6]}, "conductivity_over_relaxation_time_by_axis_1e18_per_ohm_m_s": {"a": {"300 K": [0.025, 0.25, 2.5, 22], "600 K": [0.019, 0.19, 1.9, 16], "900 K": [0.014, 0.14, 1.4, 12]}, "b": {"300 K": [0.009, 0.09, 0.9, 8.2], "600 K": [0.0074, 0.074, 0.73, 6.3], "900 K": [0.0057, 0.057, 0.56, 4.9]}, "c": {"300 K": [0.0012, 0.012, 0.12, 2.3], "600 K": [0.0024, 0.024, 0.24, 3.0], "900 K": [0.0027, 0.027, 0.27, 2.9]}}, "fermi_level_above_the_conduction_band_bottom_eV": {"300 K": [-0.14, -0.08, -0.02, 0.08], "600 K": [-0.33, -0.21, -0.09, 0.05], "900 K": [-0.55, -0.37, -0.19, 0.01]}, "conductivity_mass_in_electron_masses": {"300 K": [2.4, 2.4, 2.4, 2.6], "600 K": [2.9, 2.9, 2.9, 3.4], "900 K": [3.7, 3.7, 3.8, 4.3]}, "seebeck_mass_in_electron_masses": {"300 K": [3.8, 3.8, 3.7, 3.1], "600 K": [3.1, 3.1, 3.0, 2.6], "900 K": [2.6, 2.6, 2.6, 2.3]}, "highest_power_factor_over_relaxation_time_1e10_W_per_m_K2_s": {"300 K": 11, "600 K": 17, "900 K": 18}, "doping_at_that_power_factor_per_cm3": {"300 K": 4e+20, "600 K": 6e+20, "900 K": 7e+20}, "seebeck_coefficient_at_that_power_factor_microvolt_per_K": {"300 K": -165, "600 K": -183, "900 K": -190}, "gap_of_these_bands_eV": 2.84}, "ground_state": {"method": "r²SCAN+rVV10", "program": "dft", "energy_above_hull_meV_per_atom": 0, "magnetic_order": "none"}, "notes_on_the_results": {"notes": ["The bands are r²SCAN's, corrected by a fit to HSE06's own levels at 48 k-points. Near the edges the fit misses a point that is left out of it by about 13 meV, on average.", "The bands have a gap of 2.84 eV, against a gap of 2.20 eV in r²SCAN with spin–orbit coupling.", "Within 0.3 eV of their bottom, the conduction bands have minima at the zone-boundary point k = (0, 0, 1) (one valley, shared by 2 bands), at a point near k = (0.39, 0, 0) (2 valleys, 0.08 eV higher) and at Γ (one valley, 0.28 eV higher). Here k is in the reciprocal axes of the conventional cell. Valleys with a barrier of under 15 meV between them count as one. Where two bands cross, the interpolation can make the crossing look like a valley.", "The sums count the calculated bands' states within 1.2 eV of the band edges, with BoltzTraP2's limit on the Fermi function's argument (fd._FD_XMAX) set to 60. For the second set, our script finds the mean squared velocity at each energy in bins of 0.005 meV, on up to eight randomly shifted k-meshes.", "BoltzTraP2 interpolated the bands from 482 k-points that symmetry leaves distinct, and misses further points near the edges by about 1 meV. The crystal's lattice planes lie up to 11.9 Å apart, so each k-point near a band edge was put on a line of 16 across the zone, at right angles to those planes. As a check, the sums were repeated with lines of half as many, and with a Fourier series that is smoother from one line to the next, each time with other random shifts. That changes the given tables of Seebeck coefficients and conductivities by 2% or less, with a coefficient's size taken as at least 86 μV/K and at most 500.", "The values without an axis are for grains of all orientations side by side. It can conduct under 5% as well along c as it does at best, so the coefficient there is of little use."]}, "run_times": {"this_property": ["r²SCAN single point, 2 runs (16 atoms): 18 s (20 k-points) and 41 s (120 k-points) on 4 vCPUs (AMD EPYC).", "r²SCAN single point with band energies (16 atoms, 20 k-points, bands at 64 k-points): 24 s on 16 vCPUs (AMD EPYC).", "r²SCAN single point with band energies (16 atoms, 20 k-points, bands at 24 k-points): 29 s on 4 vCPUs (AMD EPYC).", "r²SCAN+SOC single point with band energies, 5 runs (16 atoms, 20 k-points): from 25 s (bands at 7 k-points) to 63 s (bands at 32 k-points) on 16 vCPUs, summing to 3.5 min.", "Gaussian-process model of a hybrid's correction to the bands, 4 runs: 1 to 3 s each on 4 vCPUs (Intel Xeon), summing to 8 s.", "HSE06+SOC single point with band energies, 7 runs (16 atoms, 12 k-points, bands at 6 k-points, light settings): 1.8 to 3.2 min each on 32 vCPUs (Intel Xeon), summing to 16 min.", "r²SCAN+SOC single point with band energies, 6 runs (16 atoms, 20 k-points, bands at 63 k-points): 56 s to 3.1 min each on 16 vCPUs (Intel Xeon), summing to 12 min.", "BoltzTraP2, band interpolation and Boltzmann transport, 3 runs (16 atoms, 16 bands): from 16 s (268 irreducible k-points) to 20 s (482 irreducible k-points) on 4 vCPUs (AMD EPYC), summing to 54 s.", "BoltzTraP2, band interpolation and search for valleys (16 atoms, 16 bands, 110 irreducible k-points): 3 s on 4 vCPUs (AMD EPYC).", "Together these used 13 vCPU-hours."]}}